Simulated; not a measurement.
{"formula": "AgTe", "space_group": "Pnma", "property": "the band gap in LAK, TASK, mTASK or HLE17, semilocal stand-ins for a hybrid", "method": {"name": "a meta-GGA made for gaps, starting from the crystal as relaxed in r²SCAN+rVV10", "program": "VASP 6.6.1", "settings": {"functional": "HLE17"}, "run_in": "HLE17", "in_general": "Each meta-GGA is self-consistent on the ground state's structure and magnetic order, without spin–orbit coupling. Against measured gaps, our mean signed errors for s–p semiconductors and for insulators over 4.5 eV were: TASK +0.1 and −0.5 eV, mTASK +0.4 and +0.5, LAK −0.2 and −2.4, HLE17 −0.3 and −1.7, and r²SCAN −0.6 and −2.5. All were low for oxides with empty d shells, and TASK averaged −0.7 in oxides and fluorides. VASP gives the levels, and our own scripts find the band edges. Any check in GPAW calls Libxc through a wrapper of our own for LAK and HLE17, and makes some of its PAW files afresh.", "caveats": ["HLE17's authors scaled its exchange and correlation empirically, partly to match semiconductors' measured band gaps, and this crystal may have been among those used."]}, "structure": {"cell": {"a": 19.889, "b": 8.942, "c": 4.656}, "sites": [["Ag", "4c", 0.0579, 0.25, 0.2106], ["Ag", "4c", 0.3457, 0.25, 0.2152], ["Ag", "8d", 0.0688, 0.0039, 0.6088], ["Te", "4c", 0.2402, 0.25, 0.8106], ["Te", "4c", 0.4747, 0.25, 0.7989], ["Te", "8d", 0.1586, 0.0227, 0.069]], "relaxed_in": "r²SCAN+rVV10", "starting_structure": "a measured one from the Crystallography Open Database"}, "values": {"band_gap_in_HLE17_in_eV": 0.53, "excess_of_the_least_direct_gap_over_the_band_gap_in_HLE17_in_eV": 0.02}, "notes_on_the_results": {"notes": ["Band gap in HLE17, by VASP, on the structure that r²SCAN+rVV10 gave: 0.53 eV, indirect, from a point near k = (0, 0, 0.11) to Γ. At their nearest, the two edges' k-points lie 0.15 Å⁻¹ apart. The least direct gap is 0.55 eV, at Γ. Here k is in the reciprocal axes of the conventional cell.", "Band gap in r²SCAN+rVV10 itself, by our DFT code in the ground state: 0.54 eV, indirect, from a point near k = (0, 0, 0.11) to Γ."]}, "run_times": {"this_calculation": ["VASP, HLE17 ground state and band-edge search (32 atoms, 30 k-points): 48 min on 16 vCPUs (Intel Xeon)."]}}